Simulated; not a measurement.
{"formula": "C3H3F3N4", "space_group": "P2_1/c", "property": "orbital make-up of the electronic states", "method": {"name": "r²SCAN+rVV10, with Löwdin's projections of the states", "program": "our DFT code", "known_error": "In our tests on 61 crystals, our DFT code and VASP agreed within 0.05 eV on a centre and 1 point on a share nine times in ten, but another choice of orbitals often changes a share by 10 to 60% of itself, and typically moves a centre by 0.1 eV, or by 0.3 for an early metal's d and 0.7 for a metal's p."}, "notes": ["Our DFT code projects the states on free atoms' orbitals, made orthogonal by Löwdin's method, and our own script averages over energy, so counts and shares are approximate.", "A shell's centre is the mean energy of the middle 80% of its filled states, over all its element's atoms, and its marks are the means around their 10% and 90% points. Its count includes its share of the bonds, so a formally empty shell has one too.", "Energies are from the valence-band top, and states are counted down to −12 eV. A shell may have gaps between its marks, so its centre is a mean and needn't be a level. Weight in a distant band can pull a mark far out, and the centre too.", "The shares of the highest filled and the lowest empty state are means over any states that are degenerate with them. Those within 0.3 eV can differ, since a flatter band nearby can outweigh that state.", "The rest of the states lies in shells that aren't named, such as most elements' outer s, or in no orbital, as between the atoms.", "The remaining notes are on the crystal's structure and ground state.", "In a crystal of molecules, the gap in r²SCAN+rVV10 was typically 35 to 45% narrower than by G₀W₀ in our tests."], "caution": "Some of these results are doubtful; see the notes after them.", "structure": {"cell": {"a": 8.345, "b": 9.549, "c": 6.494, "beta": 89.83}, "sites": [["C", "4e", 0.0514, 0.1732, 0.2021], ["C", "4e", 0.1929, 0.6674, 0.2197], ["C", "4e", 0.3527, 0.6081, 0.1682], ["H", "4e", 0.0502, 0.0972, 0.7276], ["H", "4e", 0.2304, 0.0361, 0.1611], ["H", "4e", 0.2905, 0.2065, 0.181], ["N", "4e", 0.0047, 0.6954, 0.7767], ["N", "4e", 0.0678, 0.5826, 0.2638], ["N", "4e", 0.1625, 0.6979, 0.723], ["N", "4e", 0.2023, 0.1388, 0.1439], ["F", "4e", 0.3367, 0.5011, 0.0341], ["F", "4e", 0.4282, 0.5546, 0.334], ["F", "4e", 0.4502, 0.7043, 0.0853]], "relaxed_in": "r²SCAN+rVV10", "starting_structure": "a measured one from the Crystallography Open Database"}, "values": {"filled_shells": {"C 2p": {"electrons_per_atom": 1.8, "centre_eV": -6.78, "lower_mark_eV": -10.7, "upper_mark_eV": -1.9}, "H 1s": {"electrons_per_atom": 0.5, "centre_eV": -7.95, "lower_mark_eV": -10.8, "upper_mark_eV": -5.7}, "N 2p": {"electrons_per_atom": 3.7, "centre_eV": -4.88, "lower_mark_eV": -10.1, "upper_mark_eV": -0.9}, "F 2p": {"electrons_per_atom": 5.2, "centre_eV": -6.23, "lower_mark_eV": -9.9, "upper_mark_eV": -4.4}}, "shares_within_0.3_eV_of_the_valence_band_top_percent": {"N 2p": 80, "C 2p": 17, "F 2p": 1, "the rest": 2}, "shares_within_0.3_eV_of_the_conduction_band_bottom_percent": {"N 2p": 49, "C 2p": 39, "F 2p": 5, "the rest": 6}, "shares_of_the_highest_filled_state_percent": {"N 2p": 79, "C 2p": 18, "F 2p": 1, "the rest": 2}, "shares_of_the_lowest_empty_state_percent": {"N 2p": 49, "C 2p": 40, "F 2p": 5, "the rest": 6}}, "ground_state": {"method": "r²SCAN+rVV10", "program": "our DFT code", "energy_above_hull_meV_per_atom": 190, "magnetic_order": "none"}, "notes_on_the_results": {"notes": ["What a shell has below the lowest energy that is counted, as in the 2s bands of N, O and F, is left out, so its count can be short. That limit may run through a band here, so the marks and centres of C 2p, H 1s and N 2p may depend on it.", "The remaining notes are on the crystal's structure and ground state.", "Its volume ends 7% smaller than in the measured structure from which it began. The calculation leaves out thermal and zero-point expansion."]}, "run_times": {"this_property": ["Our DFT code, r²SCAN+rVV10 single point with density of states (52 atoms, 36 k-points, 378-point k-mesh for the density of states): 85 s on 16 vCPUs (AMD EPYC)."]}}